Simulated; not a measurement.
{"formula": "Te2Se", "space_group": "P6_3mc", "property": "point defect", "of": {"defect": "Te vacancy", "site": ["Te", "2a", 0, 0, 0]}, "method": {"name": "HSE06 supercell at one k-point, with the atoms held where r²SCAN+rVV10 left them after a search in PBEsol, and corrected for its size", "program": "VASP 6.6.1, with our DFT code for the band gap and the permittivities, and pydefect 0.10.1 for the correction", "known_error": "Seven anion vacancies' levels were 0.5 eV from measured ones on average."}, "notes": ["Charges from +2 to −2 were calculated, in a supercell of 48 atoms whose images lie 10.8 Å apart. There, at one mean-value k-point, away from Γ, VASP relaxed 16 defect structures with PBEsol, and then, with r²SCAN+rVV10, the best at each charge that the defect held. A relaxation stops, often at its first step in the second functional, once it is predicted to gain under 4 meV more in the first or 8 meV in the second, and that gain is counted. One that runs out of steps may have up to 50 meV left. The size correction (after Kumagai and Oba) uses a static permittivity of 18 to 194 by axis. Of two sites it is on the one that is lowest at a charge of 0, by 0.00 eV in PBEsol. Its other charges were started only there, and on another site its levels may differ.", "The remaining notes are on the crystal's structure and ground state.", "Without spin–orbit coupling, a narrow gap in r²SCAN+rVV10 of a compound of Sb, Te, Hg or Tl can be too wide as well as too narrow.", "With spin–orbit coupling a gap in r²SCAN+rVV10 is usually too narrow, so it needn't be nearer the real one than the gap without."], "caution": "Some of these results are doubtful; see the notes after them.", "structure": {"cell": {"a": 4.07, "c": 12.738}, "sites": [["Te", "2a", 0, 0, 0], ["Te", "2b", "1/3", "2/3", 0.1472], ["Se", "2b", "1/3", "2/3", 0.7738]], "relaxed_in": "r²SCAN+rVV10", "starting_structure": "a calculated one from the Open Quantum Materials Database"}, "values": {"host_band_gap_eV": 0.8}, "ground_state": {"method": "r²SCAN+rVV10", "program": "our DFT code", "energy_above_hull_meV_per_atom": 56, "magnetic_order": "none"}, "notes_on_the_results": {"notes": ["From another starting structure this defect rearranged the whole cell, so a lower form exists, its energies are upper limits, and its levels may be wrong.", "VASP then ran HSE06 on four of the defect's structures and on the perfect cell, with the atoms held. Those are the states that were stable in r²SCAN or might become so, and the hybrid hasn't tested any other charge. The valence-band top is the perfect cell's highest level, moved by r²SCAN's step from its k-point to the true top, and the gap of 0.8 eV is HSE06's by our DFT code. These values leave out spin–orbit coupling, which narrows the ground state's gap by 0.31 eV.", "As the Fermi level rises through the gap, the defect's charge seems to go from +2 to 0, then −2. (+2/0) isn't settled, and came out 0.52 eV above the valence-band top and 0.28 eV below the conduction-band bottom. It takes more than one electron at once (negative U), and there the charge +1 lies 0.28 eV higher by a hydrogen-like estimate. (0/−2) isn't settled: at a charge of −1, its hole might trap itself in so polar a crystal, and no distortion that would trap it was calculated. Whatever that state's energy, the charges 0 and −2 cross 0.76 eV above the valence-band top and 0.04 eV below the conduction-band bottom. The charge of 0 may not be stable at all, since the state at a charge of −1 may lie lower.", "Counting from the valence-band top, the study from r²SCAN+rVV10's energies, in the same gap, has (+2/0) at 0.38 eV; (0/−2) unsettled at 0.59 eV. Not all of that study's levels are settled.", "At a charge of 0, its 3 nearest Te (at first 3.01 Å away) move by up to 0.1 Å outwards and 0.4 Å inwards. At a charge of −2, its 3 nearest Te (at first 3.01 Å away) move by up to 0.2 Å outwards and 0.4 Å inwards. At a charge of +2, its 3 nearest Te (at first 3.01 Å away) move about 0.05 Å outwards.", "The study in r²SCAN has these doubts, which the hybrid hasn't tested. A separate search, for the crystal's doping limits, found this defect lower, with a formation energy at the valence-band top of −0.76 eV at a charge of +4, though perhaps on another site. So a stable charge or a level may be missing or wrong here.", "The remark that a lower form exists rests on a run at a charge of −6, beyond the charges that were calculated here. So a further charge may be stable, but that doesn't show a lower form at any of these.", "The remaining notes are on the crystal's structure and ground state.", "The crystal's relaxation began in space group Cmc2_1 with 6 atoms in the primitive cell, and ended within 0.03 Å of the higher symmetry of space group P6_3mc.", "The crystal lies 56 meV per atom above another structure of this formula, one from our own calculations in space group C2, whose strongest bonds, judged by their lengths, form chains."]}, "run_times": {"this_property": ["Our DFT code, r²SCAN single point, 2 runs (6 atoms): 11 s (48 k-points) and 18 s (243 k-points) on 4 vCPUs (AMD EPYC).", "Our DFT code, r²SCAN single point with band energies, 4 runs (6 atoms, 128 k-points): from 14 s (bands at 10 k-points) to 35 s (bands at 147 k-points) on 4 vCPUs (AMD EPYC), summing to 93 s.", "Our DFT code, HSE06 single point with band energies (6 atoms, 96 k-points, bands at 9 k-points): 2.6 min on 16 vCPUs (AMD EPYC).", "Our DFT code, r²SCAN single point with band energies (6 atoms, 96 k-points, bands at 4 k-points): 12 s on 4 vCPUs (AMD EPYC).", "Our DFT code, r²SCAN DFPT Γ-point phonons, permittivity and Born charges with their ground state (6 atoms, 243 k-points, 784-point k-mesh for the density and further k-points of its own for the field's response): 1.7 min on 16 vCPUs (AMD EPYC).", "pydefect, finite-size charge corrections, 19 runs: 2 to 3 s each on 4 vCPUs (AMD EPYC), summing to 48 s.", "Its runs, timed or not, include those on the perfect crystal, and the semilocal search for the defect's structures."]}}